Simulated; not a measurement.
{"material": "amorphous B₃₇Si₃₇Al₂₆ oxide", "family": "silicate glasses and oxynitrides", "design": {"base": "Al", "second": "B", "second_percent": 37, "third": "Si", "third_percent": 37, "fourth": null, "fourth_percent": 0, "nitrogen": 0}, "nominal_atomic_percent": {"Al": 9.68, "B": 13.78, "O": 62.76, "Si": 13.78}, "method": "One cell of this glass, which learned potentials quenched from the melt and DFT then relaxed. One cell's values scatter about the glass's. Springs kept the hot anions from pairing. So fast a quench leaves more disorder than a real glass has, and the composition may really crystallise or unmix. VASP then calculated the cells in r²SCAN+rVV10 at one k-point, without spin. A learned potential proposes how the ions follow a strain or a field, and directions in which it slides are pinned. That can leave one cell's modulus a fifth too high. The moduli are Voigt's averages, an upper bound. Neighbours are counted within 1.32 times the cation's usual distance to its three nearest anions, and their means are over the cations. The mean bond length averages each kind of bond's median. The formation energy is from the elements' crystals and molecules, with no correction. The electrons' responses are plain r²SCAN's. The spectrum is of independent electrons on a finer mesh, with the empty bands raised by HSE06's shift. Tauc's line is fitted where α is 30,000 to 200,000 per cm, and no gap is given where it ends well below the cells' lowest transitions. The index is at 633 nm, from ε∞ in a finite field, with that spectrum's dispersion.", "check_against_measurements": {"summary": "Against measurements on dense films and bulk glasses of oxides and oxynitrides, this method's mean error, and its root-mean-square error in a change, were: density 1% low and 5% (45 cases); Young's modulus 18% low and 21% (29 cases); index 1% high and 3% (34 cases); dielectric constant κ 3% low and 37% (76 cases); Tauc gap 13% low and 23% (31 cases, and 1 with no value). Over amorphous materials of all sorts, they were 1% high and 2% for 50 bond lengths, and 1% high and 13% for 53 coordination numbers. No formation energy or thermal conductivity was compared.", "properties": {"density": {"bar": "met", "least_change_taken_as_resolved": "12%"}, "Young's modulus": {"bar": "missed, with an error in a change of 21% (23% among films), against a bar of 11% and 64% for predicting no change", "least_change_taken_as_resolved": "26%"}, "refractive index": {"bar": "missed, with an error in a change of 4.1% among films, against a bar of 3.5% and 19% for predicting no change", "least_change_taken_as_resolved": "7%"}, "dielectric constant κ": {"bar": "missed, with an error in a change of 37% (45% among films), against a bar of 15% and 90% for predicting no change", "least_change_taken_as_resolved": "57%"}, "Tauc gap": {"bar": "missed, with an error in a change of 23%, against a bar of 9% and 39% for predicting no change", "least_change_taken_as_resolved": "26%"}, "mean bond length": {"bar": "missed, with an error in a change of 2.7% among films, against a bar of 2% and 22% for predicting no change", "least_change_taken_as_resolved": "4%"}, "mean coordination number": {"bar": "missed, with an error in a change of 13% (15% among films), against a bar of 10% and 69% for predicting no change", "least_change_taken_as_resolved": "17%"}}}, "atoms_in_the_cell": {"Al": 10, "B": 14, "O": 64, "Si": 14}, "density_g_per_cm3": 2.305, "youngs_modulus_gpa": 61.964, "mean_coordination": 3.658, "mean_bond_length_angstrom": 1.584, "formation_energy_ev_per_atom": -2.831, "bulk_modulus_gpa": 37.499, "shear_modulus_gpa": 25.3, "failures": [], "structure_from_the_learned_potential": {"cubic_cell_side_angstrom": 11.001, "positions_angstrom": {"Al": [[4.416, 4.924, 7.555], [2.08, 9.049, 9.678], [8.263, 8.473, 5.326], [3.334, 9.347, 1.009], [0.181, 8.188, 5.083], [0.045, 4.758, 4.541], [3.941, 4.312, 4.388], [6.845, 2.046, 10.053], [8.551, 0.431, 1.267], [5.404, 9.72, 5.265]], "B": [[7.394, 10.079, 3.301], [6.177, 4.514, 5.947], [0.182, 5.528, 9.723], [9.055, 2.726, 0.898], [10.389, 2.197, 5.217], [1.248, 1.112, 6.388], [6.519, 4.165, 3.609], [3.945, 4.683, 0.626], [3.506, 6.895, 8.31], [1.072, 7.937, 1.216], [7.745, 6.843, 7.737], [7.25, 4.521, 8.418], [9.55, 6.893, 3.376], [8.138, 0.119, 8.114]], "O": [[2.479, 0.198, 4.675], [10.27, 6.076, 10.604], [8.68, 7.844, 3.734], [10.909, 8.626, 1.078], [9.69, 0.997, 5.275], [6.34, 4.358, 7.315], [7.323, 4.486, 2.545], [0.644, 2.184, 5.863], [2.774, 5.955, 7.485], [9.918, 1.757, 1.454], [7.506, 10.057, 7.509], [10.005, 3.331, 4.638], [7.902, 2.017, 0.551], [0.953, 4.452, 10.099], [4.861, 4.954, 5.79], [2.973, 8.065, 8.637], [0.772, 0.853, 2.938], [9.616, 6.208, 2.204], [3.372, 10.241, 10.443], [5.508, 1.062, 10.709], [8.025, 7.169, 6.446], [5.394, 8.871, 6.776], [0.396, 9.441, 9.569], [9.455, 0.24, 7.759], [9.413, 3.974, 0.738], [4.829, 8.687, 3.986], [0.698, 10.915, 6.653], [8.065, 5.596, 8.299], [2.958, 5.28, 1.34], [3.509, 3.754, 10.698], [1.421, 2.554, 0.855], [2.691, 10.245, 2.271], [0.878, 4.607, 3.009], [2.615, 1.324, 6.792], [8.142, 0.114, 2.896], [7.006, 4.217, 4.937], [10.519, 6.592, 4.364], [2.099, 8.24, 0.305], [4.67, 8.386, 1.285], [6.758, 9.343, 2.364], [0.789, 4.965, 6.1], [4.218, 0.758, 8.519], [9.808, 9.301, 5.785], [5.651, 9.707, 9.367], [3.914, 3.332, 7.874], [3.003, 5.672, 3.909], [7.114, 3.656, 9.425], [6.108, 6.736, 2.582], [4.919, 0.411, 5.424], [0.822, 9.324, 3.966], [0.994, 7.609, 6.46], [7.556, 0.983, 8.923], [1.342, 7.082, 2.222], [9.172, 10.329, 0.103], [5.275, 4.956, 0.708], [4.69, 6.317, 8.593], [7.105, 7.717, 8.562], [0.347, 6.112, 8.516], [5.242, 3.924, 3.329], [7.183, 9.784, 4.696], [3.449, 2.705, 4.804], [7.685, 5.973, 0.489], [0.627, 0.113, 0.433], [2.034, 2.157, 9.301]], "Si": [[10.699, 9.844, 10.968], [2.039, 5.648, 2.627], [6.334, 9.053, 8.061], [0.544, 1.355, 1.44], [1.67, 10.563, 3.441], [3.226, 1.976, 8.224], [6.523, 5.558, 1.556], [4.756, 10.96, 9.814], [9.237, 5.605, 0.76], [3.56, 1.211, 5.272], [5.543, 8.26, 2.608], [10.092, 10.833, 6.347], [1.963, 3.271, 10.504], [1.155, 6.149, 7.086]]}}, "structure_relaxed_by_dft": {"cubic_cell_side_angstrom": 10.982, "positions_angstrom": {"Al": [[4.414, 4.915, 7.562], [2.052, 9.035, 9.644], [8.257, 8.433, 5.328], [3.306, 9.302, 0.986], [0.18, 8.171, 5.077], [0.048, 4.743, 4.529], [3.921, 4.321, 4.389], [6.812, 2.045, 10.067], [8.541, 0.429, 1.271], [5.399, 9.677, 5.271]], "B": [[7.407, 10.036, 3.304], [6.171, 4.555, 5.945], [0.192, 5.53, 9.69], [9.023, 2.732, 0.904], [10.363, 2.19, 5.192], [1.254, 1.114, 6.366], [6.513, 4.21, 3.598], [3.939, 4.691, 0.614], [3.509, 6.884, 8.316], [1.037, 7.916, 1.203], [7.769, 6.82, 7.753], [7.244, 4.522, 8.435], [9.534, 6.874, 3.362], [8.119, 0.129, 8.128]], "O": [[2.49, 0.188, 4.65], [10.278, 6.078, 10.588], [8.665, 7.827, 3.726], [10.852, 8.607, 1.063], [9.671, 0.983, 5.28], [6.342, 4.409, 7.315], [7.317, 4.494, 2.517], [0.657, 2.177, 5.816], [2.779, 5.921, 7.491], [9.893, 1.763, 1.45], [7.474, 10.052, 7.519], [9.973, 3.328, 4.618], [7.863, 2.015, 0.583], [0.957, 4.443, 10.044], [4.839, 4.96, 5.794], [2.96, 8.051, 8.62], [0.774, 0.861, 2.932], [9.608, 6.189, 2.193], [3.338, 10.215, 10.415], [5.476, 1.051, 10.707], [8.031, 7.136, 6.452], [5.387, 8.822, 6.782], [0.369, 9.42, 9.532], [9.441, 0.236, 7.769], [9.381, 3.974, 0.71], [4.811, 8.667, 3.979], [0.706, 10.897, 6.647], [8.094, 5.577, 8.329], [2.958, 5.287, 1.339], [3.496, 3.755, 10.672], [1.415, 2.547, 0.836], [2.656, 10.191, 2.248], [0.886, 4.585, 3.0], [2.626, 1.324, 6.763], [8.219, 0.048, 2.907], [7.003, 4.288, 4.925], [10.504, 6.573, 4.359], [2.061, 8.214, 0.282], [4.652, 8.358, 1.266], [6.72, 9.356, 2.354], [0.793, 4.945, 6.086], [4.216, 0.732, 8.494], [9.796, 9.265, 5.796], [5.628, 9.665, 9.376], [3.945, 3.309, 7.869], [2.986, 5.69, 3.916], [7.07, 3.65, 9.429], [6.112, 6.737, 2.568], [4.927, 0.392, 5.417], [0.786, 9.319, 3.959], [1.039, 7.592, 6.423], [7.54, 0.995, 8.94], [1.321, 7.073, 2.215], [9.12, 10.317, 0.078], [5.269, 4.964, 0.685], [4.691, 6.301, 8.617], [7.118, 7.698, 8.571], [0.349, 6.124, 8.484], [5.23, 3.976, 3.328], [7.174, 9.732, 4.697], [3.469, 2.693, 4.776], [7.679, 5.99, 0.46], [0.598, 0.106, 0.431], [2.031, 2.14, 9.265]], "Si": [[10.646, 9.824, 10.927], [2.033, 5.648, 2.621], [6.324, 9.023, 8.069], [0.536, 1.354, 1.432], [1.658, 10.539, 3.428], [3.235, 1.959, 8.199], [6.517, 5.568, 1.526], [4.733, 10.926, 9.805], [9.227, 5.606, 0.744], [3.572, 1.198, 5.251], [5.522, 8.251, 2.594], [10.075, 10.801, 6.354], [1.955, 3.262, 10.464], [1.172, 6.135, 7.065]]}}, "run_times": ["melt and quench on the learned potential PET-MAD-S 1.6 (with VASP's single points, to correct its pressure), 3 runs (102 atoms): 4,499 to 5,920 s each on 4 vCPUs (AMD EPYC).", "r²SCAN+rVV10 relaxation in VASP, 6 runs (102 atoms): 246 to 776 s each on 16 vCPUs (AMD EPYC, Intel Xeon).", "r²SCAN response to a field in VASP, 4 runs (102 atoms): 860 to 1,469 s each on 16 vCPUs (AMD EPYC, Intel Xeon).", "r²SCAN response to a field in VASP (again, by damped steps, as the Born charges had missed their sum rule), 4 runs (102 atoms): 928 to 3,683 s each on 16 vCPUs (AMD EPYC, Intel Xeon).", "r²SCAN+rVV10 force constants in VASP, 4 runs (102 atoms): 426 to 794 s each on 16 vCPUs (AMD EPYC, Intel Xeon).", "r²SCAN+rVV10 elastic constants in VASP, 6 runs (102 atoms): 707 to 1,295 s each on 16 vCPUs (AMD EPYC, Intel Xeon).", "HSE06 levels in VASP, 4 runs (102 atoms): 101 to 145 s each on 16 vCPUs (AMD EPYC).", "r²SCAN optical spectrum in VASP, 4 runs (102 atoms): 341 to 647 s each on 16 vCPUs (AMD EPYC, Intel Xeon).", "melt and quench on the learned potential PET-MAD-S 1.6, 3 runs (102 atoms): 2,916 to 6,265 s each on 4 vCPUs (AMD EPYC, Intel Xeon)."]}